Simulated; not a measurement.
{"formula": "CeCr(BO3)2", "space_group": "R-3", "property": "refractive index and optical absorption", "method": {"name": "r²SCAN+U by independent particles, moved to HSE06's gap, without excitons, local fields, phonons or spin–orbit coupling", "program": "dft", "known_error": "We have no test on magnets, and in our tests on 54 other crystals with direct gaps over 1.2 eV, it missed the refractive index measured below the gap by 3% on average."}, "notes": ["Spin–orbit coupling, which is left out, splits a partly filled f shell, and may change the gap and this spectrum markedly.", "The onsets share the error of HSE06's gap. In our tests on 44 magnetic insulators of 3d metals, HSE06 missed the measured gap, mostly an edge of absorption, by 0.7 eV on average, and was usually too wide.", "Coordinates of k are in the reciprocal axes of the conventional cell.", "The remaining notes are on the crystal's structure and ground state.", "In our tests on oxides, the gap in r²SCAN with a U missed measured ones by 0.5 eV on average, and was about as often too wide as too narrow.", "r²SCAN+U can choose the wrong magnetic order, or give one to a crystal that really has none."], "caution": "Some of these results are doubtful; see the notes after them.", "structure": {"cell": {"a": 4.851, "c": 16.059}, "sites": [["Ce", "3a", 0, 0, 0], ["Cr", "3b", 0, 0, 0.5], ["B", "6c", 0, 0, 0.2362], ["O", "18f", 0.0295, 0.41, 0.9068]], "relaxed_in": "r²SCAN+U (U = 1 eV on Ce and 1 eV on Cr)", "starting_structure": "a calculated one from the Alexandria database"}, "values": {"refractive_index_at_long_wavelengths": 1.84, "electronic_permittivity": 3.4, "refractive_index_at_589_nm": 1.87, "refractive_index_at_589_nm_by_polarisation": {"across c": 1.89, "along c": 1.82}, "birefringence_at_long_wavelengths": 0.071, "birefringence_at_589_nm": 0.075, "abbe_number": 47, "onset_of_direct_absorption_at_1_per_μm_eV": 5.39, "onset_above_band_gap_eV": 1.75, "onset_of_direct_absorption_at_10_per_μm_eV": 5.67, "direct_absorption_at_589_nm_per_μm": 0, "efficiency_of_an_ideal_solar_cell_0.5_μm_thick_by_direct_absorption_percent": 0.2}, "ground_state": {"method": "r²SCAN+U", "program": "dft", "energy_above_hull_meV_per_atom": 7, "magnetic_order": "ferromagnetic"}, "notes_on_the_results": {"notes": ["Every transition is moved up by 1.85 eV, which makes the least direct gap 3.68 eV, as in HSE06. The band gap in HSE06 is 3.64 eV, and without phonons nothing is absorbed between the two.", "The transition across r²SCAN+U's least direct gap, at the zone-boundary point k = (0, 0.5, 1), is forbidden or nearly so: its Kane energy 2|p|²/m is under 0.01 eV. No transition at that point up to 3.0 eV higher has a mean Kane energy of 1 eV.", "Direct absorption that is under 1 per μm, but can still matter in a thick piece, begins at the least direct gap of 3.68 eV.", "Some polarisation reaches 1 per μm at 3.80 eV, but from 3.87 to 5.38 eV none does, and only at 5.41 eV do they all. By axis, it is first reached at 5.39 eV across c and 3.80 eV along c. In between, the strongest absorption falls back to 0.00 per μm, at 5.02 eV.", "Up to 11 eV, the mean ε₂, smoothed by 0.1 eV, has peaks of 1.0 at 6.0 eV, 4.0 at 8.3 eV and 3.5 at 9.1 eV.", "The shift exceeds the gap that it corrects, so the strength of the absorption near the edge is uncertain. Where that absorption is strong, the index is uncertain too, even at long wavelengths. In a magnet one shift for all transitions is crude, and those within an ion's own shell, which colour many such crystals, are missing. r²SCAN+U misplaces the f levels of Ce, so the transitions from or to them are unreliable.", "A weaker band lies below the main absorption, and the onset at 1 per μm may be either's."]}, "run_times": {"this_property": ["HSE06 single point with band energies (10 atoms, 81 k-points, bands at 3 k-points, spin-polarised): 3.2 min on 16 vCPUs (AMD EPYC).", "r²SCAN+U single point with independent-particle optics, 2 runs (10 atoms, 8×8×8 k-mesh, spin-polarised): 31 s (1 k-point for the optics, 32 empty bands) and 3.2 min (44 empty bands, k·p interpolation between the k-points) on 16 vCPUs (Intel Xeon).", "Together these used 1.9 vCPU-hours."]}}